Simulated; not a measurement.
{"formula": "Cs2LiScCl6", "space_group": "R-3m", "property": "point defect", "of": {"defect": "Sc on Li's site"}, "method": {"name": "DD-RSH-CAM supercell at one k-point, with the atoms held where r²SCAN+rVV10 left them after a search in PBEsol, and corrected for its size", "program": "VASP 6.6.1, with our DFT code for the band gap and the permittivities, and pydefect 0.10.1 for the correction"}, "notes": ["Charges from +2 to 0 were calculated, in a supercell of 60 atoms whose images lie 12.5 Å apart. There, at one mean-value k-point, away from Γ, VASP relaxed ten defect structures with PBEsol, and then, with r²SCAN+rVV10, the best at each charge that the defect held. A relaxation stops, often at its first step in the second functional, once it is predicted to gain under 4 meV more in the first or 8 meV in the second, and that gain is counted. One that runs out of steps may have up to 50 meV left. The size correction (after Kumagai and Oba) uses a static permittivity of 7.4 to 8.5 by axis.", "VASP then ran DD-RSH-CAM on three of the defect's structures and on the perfect cell, with the atoms held. Those are the states that were stable in r²SCAN or might become so, with any other spin that lay lowest in PBEsol but that neither of the two could hold, and the hybrid hasn't tested any other charge. The valence-band top is the perfect cell's highest level, moved by r²SCAN's step from its k-point to the true top, and the gap of 7.8 eV is DD-RSH-CAM's by our DFT code. DD-RSH-CAM's share of exact exchange falls from 100% at short range to 34% at long range, which is the inverse of the crystal's electronic permittivity, and is half way between at 0.4 Å.", "Each charge's spin was chosen at a k-point that splits degenerate levels, and in PBEsol unless another came close there, so a higher one may be the true one. Only the nearest neighbours are listed, so longer bonds may be left out.", "The remaining notes are on the crystal's structure and ground state.", "The gap of a halide in r²SCAN+rVV10 is typically 25 to 35% too narrow, by our tests."], "caution": "Some of these results are doubtful; see the notes after them.", "values": {"host_band_gap_eV": 7.77, "stable_charges": [2, 1, 0], "further_charges_may_be_stable": true, "transition_levels": [{"charges": "+2/+1", "above_valence_band_eV": 4.78, "below_conduction_band_eV": 3.0}, {"charges": "+1/0", "above_valence_band_eV": 6.46, "below_conduction_band_eV": 1.32}]}, "structure": {"cell": {"a": 7.224, "c": 35.647}, "sites": [["Cs", "6c", 0, 0, 0.1261], ["Cs", "6c", 0, 0, 0.2893], ["Li", "6c", 0, 0, 0.4109], ["Sc", "3a", 0, 0, 0], ["Sc", "3b", 0, 0, 0.5], ["Cl", "18h", 0.1588, 0.8412, 0.4583], ["Cl", "18h", 0.1627, 0.8373, 0.0401]], "relaxed_in": "r²SCAN+rVV10", "starting_structure": "a measured one from the Crystallography Open Database"}, "ground_state": {"method": "r²SCAN+rVV10", "program": "our DFT code", "energy_above_hull_meV_per_atom": 0, "magnetic_order": "none"}, "notes_on_the_results": {"notes": ["As the Fermi level rises through the gap, the defect's charge goes from +2 to +1, then 0. (+2/+1) lies 4.78 eV above the valence-band top and 3.00 eV below the conduction-band bottom. (+1/0) lies 6.46 eV above the valence-band top and 1.32 eV below the conduction-band bottom. No negative state was found to be stable in the gap.", "Counting from the valence-band top, the study from r²SCAN+rVV10's energies, in HSE06's gap of 5.4 eV, has (+2/+1) at 3.32 eV; (+1/0) at 4.59 eV. That puts (+2/+1) 2.09 eV and (+1/0) 0.82 eV below HSE06's conduction-band bottom.", "At a charge of +2, it has 6 Cl at 2.46 to 2.54 Å, where Li had 6 Cl at 2.52 to 2.61 Å. At a charge of +1, with one unpaired electron and 75% of the atoms' spin on one Sc, it has 6 Cl at 2.54 to 2.58 Å and 1 Sc at 3.00 Å, where Li had 6 Cl at 2.52 to 2.61 Å and 1 Sc at 3.18 Å. At a charge of 0, with two unpaired electrons and 97% of the atoms' spin on two Sc, it has 6 Cl at 2.56 Å and 1 Sc at 2.99 Å, where Li had 6 Cl at 2.52 to 2.61 Å and 1 Sc at 3.18 Å.", "Where Sc has a partly filled d or f shell, its levels are less sure, since its structures and spins come from semilocal functionals, and a hybrid too can misplace such a shell. No run was made at a negative charge, since the search stops where PBEsol shows no level of the defect's own for more electrons, so such a state isn't ruled out.", "In r²SCAN another spin lay about as low at a charge of 0. The hybrid may not have been run with that spin, so such a charge may be more stable than it seems here."], "on_the_method": {"known_error": "This sort of defect wasn't checked systematically, but donors' levels deeper than 0.1 eV were 0.4 eV from measured ones on average, and anion vacancies' 0.2 eV."}}, "run_times": {"this_property": ["Our DFT code, r²SCAN DFPT permittivity and Born charges with their ground state (20 atoms, 25 k-points, further k-points of its own for the field's response): 18 s on 16 vCPUs (AMD EPYC).", "Our DFT code, RPA@r²SCAN dielectric matrix at one q-point with its ground state (20 atoms, 4 k-points, 2,240 empty bands, 100 eV screening cutoff): 3.0 min on 16 vCPUs (Intel Xeon).", "Our DFT code, DD-RSH-CAM single point (20 atoms, 16 k-points): 65 s on 16 vCPUs (Intel Xeon).", "Our DFT code, r²SCAN single point, 2 runs (20 atoms): 8 s (25 k-points) and 22 s (108 k-points) on 4 vCPUs (AMD EPYC).", "Our DFT code, r²SCAN single point with band energies (20 atoms, 25 k-points, bands at 26 k-points): 11 s on 16 vCPUs (AMD EPYC).", "Our DFT code, r²SCAN single point with band energies (20 atoms, 25 k-points, bands at 3 k-points): 10 s on 4 vCPUs (AMD EPYC).", "Our DFT code, HSE06 single point (20 atoms, 16 k-points): 31 s on 16 vCPUs (AMD EPYC).", "Our DFT code, r²SCAN single point with band energies (20 atoms, 32 k-points, bands at 4 k-points): 24 s on 4 vCPUs (Intel Xeon).", "Our DFT code, r²SCAN DFPT Γ-point phonons, permittivity and Born charges with their ground state (20 atoms, 25 k-points, further k-points of its own for the field's response): 31 s on 16 vCPUs (AMD EPYC).", "pydefect, finite-size charge corrections, 9 runs: 2 to 3 s each on 4 vCPUs (AMD EPYC), summing to 20 s.", "Its runs, timed or not, include those on the perfect crystal, and the semilocal search for the defect's structures."]}}